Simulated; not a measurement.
{"formula": "Mg(VO)2(PO4)2", "space_group": "C2/m", "property": "magnetic ground state among collinear orders", "method": {"name": "r²SCAN+U (U = 1 eV on V)", "program": "dft", "known_error": "On oxides and halides with a U in our tests, it told rightly whether a magnet has a net moment or is an antiferromagnet in 158 of 184, missed measured ordered moments by 0.3 μB on average, and gave an order to 10 of 11 that really have none. Its competing phases and elements may have used any of our builds. Put on one zero, their energies agreed within 0.13 meV per atom in nine of ten, but about one magnetic run in fifty ended in another state."}, "notes": ["The moments are spins alone, and a site's is that within a sphere whose radius is about 0.4 of its atom's shortest bond.", "A label such as O1 counts that element's sites, in the structure's order.", "A U can give moments to a compound with one d electron that really has none, as it does the metal SrVO₃, and VO₂, whose ions really pair."], "caution": "Some of these results are doubtful; see the notes after them.", "values": {"magnetic_order": "antiferromagnetic", "kind_of_order_is_decided_in_this_method": true, "net_moment_μB_per_formula_unit": 0.0, "site_moments_μB": {"V": [0.71, -0.71], "O1": [0.1, -0.1]}, "list_of_orders": [{"order": "the ground state's order (spins opposed in none of the V–V pairs at 4.45 Å, all at 4.47 Å and none at 4.65 Å)", "energy_meV_per_magnetic_atom": -0.5}, {"order": "spins opposed in none of the V–V pairs at 4.45 Å, all at 4.47 Å and all at 4.65 Å", "energy_meV_per_magnetic_atom": -0.5}, {"order": "spins opposed in none of the V–V pairs at 4.45 Å, half at 4.47 Å and none at 4.65 Å", "energy_meV_per_magnetic_atom": -0.3}, {"order": "spins opposed in all of the V–V pairs at 4.45 Å, none at 4.47 Å and none at 4.65 Å", "energy_meV_per_magnetic_atom": -0.3}, {"order": "parallel spins", "energy_meV_per_magnetic_atom": 0}]}, "structure": {"cell": {"a": 8.989, "b": 8.792, "c": 4.648, "beta": 94.94}, "sites": [["Mg", "2a", 0, 0, 0], ["V", "4i", 0.2472, 0, 0.5855], ["P", "4h", 0, 0.2523, 0.5], ["O", "4i", 0.2053, 0, 0.2416], ["O", "8j", 0.0926, 0.147, 0.7179], ["O", "8j", 0.1038, 0.3459, 0.3293]], "relaxed_in": "r²SCAN+U (U = 1 eV on V)", "starting_structure": "a calculated one from the Materials Project"}, "ground_state": {"method": "r²SCAN+U", "program": "dft", "energy_above_hull_meV_per_atom": 33}, "notes_on_the_results": {"notes": ["By their coarse meshes of k-points, the list's energies can be several meV off.", "The lowest orders that were compared lie within 1 meV per magnetic atom of each other, so in this method the crystal would order only below about 10 K, if at all, unless other pairs of spins couple more strongly.", "The crystal lies 33 meV per atom above another structure of this formula, one built by analogy with a form of NiV₂P₂O₁₀, in space group P2_1/c.", "Spins are parallel out to 4.45 Å, and opposed in all of the V–V pairs at 4.47 Å and in none at 4.65 Å. The spins form alternating (010) layers, 4.4 Å apart.", "This is the lowest state found from 13 collinear starts. The list's distances and energies, per V, are from rougher runs with fewer k-points, on the structure relaxed from parallel spins. With the full k-points, and relaxed only where that promised a gain, this state lies 0.5 meV per V below parallel spins. Relaxing this order promised next to no gain, so its structure is the one to which the parallel start relaxed. The list leaves out further states, from −0.3 up.", "The electrons with a U may settle in several states, and this is the lowest that a search found in this cell."]}}